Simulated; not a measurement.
{"formula": "Ag6CrF12", "space_group": "R-3", "property": "electric field gradients and quadrupole couplings", "method": {"name": "r²SCAN", "program": "dft", "known_error": "In our tests on 74 crystals, none a known magnet or with a U, 83 quadrupole couplings lay typically 10% from the measured ones, but small ones can be far off, and in four salts with nearly degenerate d orbitals Fe's Mössbauer splittings were mostly 1.6 to 3 times too large."}, "notes": ["The gradients are for atoms at rest. Vzz is the tensor's principal value of largest size. A coupling is the size of eQVzz/h, for the isotope's tabulated quadrupole moment Q (Stone, IAEA, INDC(NDS)-0833, 2021). A site's number counts its element's sites in the structure's order.", "The gradients are those of the magnetic state, whose order, uneven filling of the orbitals or slight distortion can give a site a gradient or an asymmetry that the structure's symmetry forbids. Where it makes a site's atoms differ, the largest is given. An NQR line leaves out the hyperfine field of that order, which would split it.", "The remaining notes are on the crystal's structure and ground state.", "Without a U, r²SCAN can turn an insulating oxide or halide with moments into a metal.", "r²SCAN can give a metal moments that are too large, or that the real one lacks, and can choose the wrong order."], "caution": "Some of these results are doubtful; see the notes after them.", "structure": {"cell": {"a": 9.935, "c": 9.559}, "sites": [["Ag", "18f", 0.0439, 0.2529, 0.6555], ["Cr", "3a", 0, 0, 0], ["F", "18f", 0.02, 0.2286, 0.3974], ["F", "18f", 0.0451, 0.176, 0.8921]], "relaxed_in": "r²SCAN", "starting_structure": "a calculated one from the Alexandria database"}, "values": {"sites": {"Ag": {"Vzz_1e21_V_per_m2": 4.38, "asymmetry": 0.39}, "Cr": {"Vzz_1e21_V_per_m2": 0.35, "asymmetry": 0.0, "Vzz_axis": "along c", "isotope": "53Cr", "quadrupole_coupling_size_MHz": 1.28, "highest_NQR_line_MHz": 0.638}, "F1": {"Vzz_1e21_V_per_m2": 7.08, "asymmetry": 0.58}, "F2": {"Vzz_1e21_V_per_m2": 7.83, "asymmetry": 0.14}}}, "ground_state": {"method": "r²SCAN", "program": "dft", "energy_above_hull_meV_per_atom": 0, "magnetic_order": "ferrimagnetic"}, "notes_on_the_results": {"notes": ["By Löwdin's projections, Cr's d orbitals hold 4.03 electrons, and dxy + dx²−y² − (dxz + dyz)/2 − dz² is −0.04, with z along the axis of Vzz. These counts move charge from anions to cations, so they compare only between sites with like neighbours, and to about 0.03 electron. A positive imbalance makes Vzz more positive, but uneven p orbitals, which aren't counted, often outweigh it.", "At Ag, F1 and F2, a coarser mesh of k-points may change the gradient by up to a quarter, or by 0.04 × 10²¹ V/m² where it is small.", "The remaining notes are on the crystal's structure and ground state.", "A non-collinear magnetic order, of which none was calculated, is likely to be lower."]}, "run_times": {"this_property": ["r²SCAN single point with electric field gradients, 2 runs (19 atoms, spin-polarised): 36 s (325 k-points) and 89 s (800 k-points) on 16 vCPUs (AMD EPYC).", "r²SCAN single point (19 atoms, 432 k-points, spin-polarised): 54 s on 16 vCPUs (AMD EPYC).", "Together these used 48 vCPU-minutes."]}}